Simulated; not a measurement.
{"formula": "Y4MgRuCu2", "space_group": "R-3m", "property": "orbital make-up of the electronic states", "method": {"name": "r²SCAN, with Löwdin's projections of the states", "program": "our DFT code", "known_error": "In our tests on 61 crystals, our DFT code and VASP agreed within 0.05 eV on a centre and 1 point on a share nine times in ten, but another choice of orbitals often changes a share by 10 to 60% of itself, and typically moves a centre by 0.1 eV, or by 0.3 for an early metal's d and 0.7 for a metal's p."}, "notes": ["Our DFT code projects the states on free atoms' orbitals, made orthogonal by Löwdin's method, and our own script averages over energy, so counts and shares are approximate.", "A shell's centre is the mean energy of the middle 80% of its filled states, over all its element's atoms, and its marks are the means around their 10% and 90% points. Its count includes its share of the bonds, so a formally empty shell has one too.", "Energies are from the Fermi level, and states are counted down to −12 eV, or −17 for Y 4d. A shell may have gaps between its marks, so its centre is a mean and needn't be a level. Weight in a distant band can pull a mark far out, and the centre too.", "Densities of states are of both spins, and are converged to about 5%, except beside narrow peaks and in dips. Those at the Fermi level are averaged over about 0.1 eV, so beside a steep edge they take in its tail.", "The rest of the states lies in shells that aren't named, such as most elements' outer s, or in no orbital, as between the atoms. Most metals' empty p shells aren't projected on, so their neighbours' counts and shares take in part of that weight.", "The d shell of Y is wide enough to take in part of the neighbours' states, so its weight in the filled states and at the Fermi level can be too high."], "values": {"filled_shells": {"Y 4d": {"electrons_per_atom": 2.2, "centre_eV": -1.74, "lower_mark_eV": -3.5, "upper_mark_eV": -0.3}, "Ru 4d": {"electrons_per_atom": 7.6, "centre_eV": -1.75, "lower_mark_eV": -2.7, "upper_mark_eV": -1.1}, "Cu 3d": {"electrons_per_atom": 9.7, "centre_eV": -2.96, "lower_mark_eV": -3.2, "upper_mark_eV": -2.4}}, "states_at_the_fermi_level_per_eV_per_atom": 0.7, "mean_states_per_eV_per_atom_in_ranges_from_the_fermi_level": {"−1.5 to 0 eV": 0.67, "−0.3 to 0 eV": 0.68, "0 to 0.3 eV": 0.72, "0 to 1.5 eV": 0.59}, "shares_at_the_fermi_level_percent": {"Y 4d": 62, "Ru 4d": 7, "Cu 3d": 4, "the rest": 26}, "states_at_the_fermi_level_per_eV_per_atom_of_its_element": {"Y 4d": 0.87, "Ru 4d": 0.41, "Cu 3d": 0.12}}, "structure": {"cell": {"a": 4.989, "c": 24.557}, "sites": [["Y", "6c", 0, 0, 0.1334], ["Y", "6c", 0, 0, 0.3854], ["Mg", "3a", 0, 0, 0], ["Ru", "3b", 0, 0, 0.5], ["Cu", "6c", 0, 0, 0.2596]], "relaxed_in": "r²SCAN", "starting_structure": "a calculated one from the Alexandria database"}, "ground_state": {"method": "r²SCAN", "program": "our DFT code", "energy_above_hull_meV_per_atom": 61, "magnetic_order": "none"}, "notes_on_the_results": {"notes": ["Within 1.5 eV of the Fermi level the density of states, per eV and atom and averaged over about 0.1 eV, is highest (1.13) at the lower end of that range. Within 1.5 eV of the Fermi level it is lowest (0.41) at −1.00 eV."]}, "run_times": {"this_property": ["Our DFT code, r²SCAN single point with density of states (8 atoms, 8×8×8 k-mesh, 16×16×16 k-mesh for the density of states): 28 s on 16 vCPUs (AMD EPYC)."]}}